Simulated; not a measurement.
{"formula": "Sn2PoS6", "space_group": "P-31m", "property": "relaxed structure and formation energy", "method": {"name": "r²SCAN+rVV10", "program": "our DFT code", "known_error": "On layered crystals in our tests, it missed measured formation enthalpies by 0.08 eV per atom and volumes by 1.9% on average."}, "notes": ["A learned potential took the relaxation's first steps, and DFT finished it. No distortion of lower symmetry was looked for, except any that an order of spins or orbitals brings, so the crystal may be unstable against one.", "The values with spin–orbit coupling rest on a further run, with no atom moved. All the others leave it out. In our tests on six compounds, our DFT code and VASP differed by 0.01 eV per atom on average in the coupling's effect on the formation energy.", "The hull is built from a list of measured and predicted phases of these elements, in the same method. Most of those were relaxed by a learned potential and then loosely by DFT, which in a few left the potential's cell as it was.", "Without spin–orbit coupling, which lowers free atoms of Tl, Pb, Bi and Po, the cohesive energy is too high.", "The density takes Po's mass number as 209.", "Our list of phases has no other structure of this formula, so none was compared.", "Nearly all the compounds of Po from which the hull is built are copies of like elements' compounds, so a missing competing phase is likelier than usual.", "Polonium has no stable isotope, so this crystal is radioactive.", "Without spin–orbit coupling, the gap in r²SCAN+rVV10 of a compound of Pb, Bi or Po can be far wider than the real one, as it is in PbTe and Bi₂Te₃.", "With spin–orbit coupling a gap in r²SCAN+rVV10 is usually too narrow, so it needn't be nearer the real one than the gap without."], "values": {"formation_energy_eV_per_atom": -0.36, "energy_above_hull_meV_per_atom": 0, "cohesive_energy_eV_per_atom": 3.45, "band_gap_eV": 1.48, "gap_is_direct": false, "least_direct_gap_eV": 2.14, "density_g_per_cm3": 4.83, "volume_Å3_per_atom": 24.41, "magnetic_order": "none", "formation_energy_with_spin_orbit_eV_per_atom": -0.309, "band_gap_with_spin_orbit_eV": 1.17, "least_direct_gap_with_spin_orbit_eV": 1.33, "dimensions_of_bonding": 2, "is_polar": false, "nearest_neighbours_Å": {"Sn–S": 2.58, "Po–S": 2.73}, "neighbours": {"Sn": "6 S at 2.58 Å [SnS₆ octahedron, angles 87 to 93°]", "Po": "6 S at 2.73 Å [PoS₆ octahedron]", "S": "2 Sn at 2.58 Å and 1 Po at 2.73 Å"}, "shortest_distances_of_other_pairs_Å": {"Sn–Sn": 3.75, "Sn–Po": 3.75}, "lowest_mixture_of_other_formulas": [{"formula": "SnS2", "space_group": "P-3m1", "share_of_atoms": 0.667, "formation_energy_eV_per_atom": -0.521, "structure_is_from": "the Materials Project"}, {"formula": "S", "share_of_atoms": 0.222}, {"formula": "Po", "space_group": "P3_221", "share_of_atoms": 0.111, "formation_energy_eV_per_atom": -0.024, "lies_below_the_elements_reference": true, "structure_is_by_analogy": true}], "energy_above_that_mixture_meV_per_atom": -9}, "structure": {"cell": {"a": 6.496, "c": 6.013}, "sites": [["Sn", "2c", "1/3", "2/3", 0], ["Po", "1a", 0, 0, 0], ["S", "6k", 0.3522, 0, 0.2481]], "relaxed_in": "r²SCAN+rVV10", "before_relaxation": {"source": "a guess, made by putting other elements into another crystal's structure, with its cell estimated from like compounds, by learned potentials and a fit to DFT's volumes", "space_group": "P-31m", "cell": {"a": 6.524, "c": 6.645}, "sites": [["Sn", "2c", "1/3", "2/3", 0], ["Po", "1a", 0, 0, 0], ["S", "6k", 0.3527, 0, 0.226]]}}, "notes_on_the_results": {"notes": ["Through its 6 S, Sn shares edges with 3 Sn and 3 Po. Through its 6 S, Po shares edges with 6 Sn.", "The strongest bonds, judged by their lengths, form layers, and the shortest contact between those is S–S at 3.59 Å.", "The formation energy is relative to grey Sn, simple cubic Po and orthorhombic S₈.", "The relaxed crystal is itself among the listed phases, one built by analogy with a form of Sn₂TeS₆.", "No moments survive from a start with parallel spins.", "The band gap is indirect, from a point near k = (0.07, 0.01, 0.5) to a point near k = (0.64, −0.28, 0.33). The least direct gap lies at A. Here k is in the reciprocal axes of the conventional cell."]}, "run_times": {"relaxation_and_ground_state": ["The learned potential PET-MAD, first guess at the structure, which DFT may not use (9 atoms): 16 s on 4 vCPUs (AMD EPYC).", "Our DFT code, r²SCAN+rVV10 single point, 2 runs (9 atoms): 8 s (36 k-points) and 45 s (4×4×4 k-mesh, spin-polarised) on 4 vCPUs.", "Our DFT code, r²SCAN+rVV10 relaxation (9 atoms, 4×4×4 k-mesh, 12 steps): 2.0 min on 4 vCPUs (Intel Xeon).", "Our DFT code, r²SCAN+rVV10 relaxation (9 atoms, 6×6×6 k-mesh, 2 steps): 15 s on 16 vCPUs (AMD EPYC).", "Our DFT code, r²SCAN+rVV10 single point with band energies, 3 runs (9 atoms, 4×4×4 k-mesh): from 13 s (bands at 45 k-points) to 15 s (bands at 54 k-points) on 4 vCPUs, summing to 43 s.", "Our DFT code, r²SCAN+rVV10+SOC single point with band energies, 2 runs (9 atoms, 36 k-points): 25 s (bands at 12 k-points) and 72 s (with a search for the band edges over many further k-points) on 16 vCPUs.", "Together these used 45 vCPU-minutes."]}}